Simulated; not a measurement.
{"material": "amorphous Ta₀.₆La₀.₄O₂.₁ on Si₃Ge", "family": "amorphous insulators on silicon, germanium and other cubic channels", "design": {"channel": "Si3Ge", "host": "Ta", "guest": "La", "share": 0.4, "nitrogen": 0}, "what": "one periodic stack of amorphous Ta₀.₆La₀.₄O₂.₁ and Si₃Ge(001), with two interfaces", "formula": "La14Ta20Ge24O87Si64", "method": "A stack is periodic, with two abrupt interfaces on Si₃Ge(001), and has no native oxide, interlayer, hydrogen or fixed charge. The insulator has just enough extra anions to take the electrons of the faces' cut bonds. The channel is an unstrained, ordered cell of eight atoms, and not a random alloy. The insulator was melted and quenched between the faces by the learned potential PET-MAD, with every mass set to 25 u, under restraints that keep the channel whole, its back bonds free of anions, the anions apart and the film unpolarised. Then r²SCAN relaxed it for up to about eight steps at one k-point, with the channel's inner planes held, and lined up the two sides by the potentials at their atoms. The insulator's edges are medians over 6 cells of the glass alone, which PET-MAD quenched and r²SCAN relaxed. They are from PBE0 with 1/ε∞ of exact exchange, in one snapshot of PET-MAD's zero-point and 300 K vibrations. The channel's edges are HSE06's at r²SCAN's lattice, with the valence edge raised as spin–orbit coupling raises r²SCAN's. The code is our DFT code, but for the channel's lattice and spin–orbit shift and the glass's ε∞, which are VASP's.", "check_against_measurements": {"summary": "This method failed its check, against internal photoemission from one group on 12 channels and photoemission from seven groups on silicon. Between channels, a change in the insulator's conduction edge over the channel's valence edge was 0.68 eV off (root mean square), where 0.5 was allowed and predicting no change gives 0.70. A change of insulator was 0.69 eV off for electrons, against 0.64, and 0.87 for holes, against 0.92. Without silica, both were about twice as far off as predicting no change. Against internal photoemission, the conduction edges of insulators other than silica lay 0.5 eV too low on silicon, on average, and 0.5 eV too high on germanium. Barriers for holes were 0.7 eV too high on average, and Al₂O₃'s and HfO₂'s on silicon 0.9 to 2.3 eV too high. Nine of the alloy channels weren't compared, SiGe among them. The channel's gap, which the barrier for electrons subtracts, is unchecked, as are the density, the permittivity and the bonds.", "properties": {}}, "caveats": ["The potential feels no long-range field, and it sets where the ions near the interface end up, and so the interface's dipole. Melting eight pairs again in r²SCAN moved their mean barriers by up to 0.7 eV, and the standard errors leave that out.", "A stack has a gap if r²SCAN gives it over 0.3 eV at its one k-point. The others are averaged in, and the mean is unsound if they are the majority.", "By our own rule, a cell is partly crystallised if its cations' strongest Bragg peak is over half a perfect crystal's. Glassy ones have 0.15 to 0.4 of it, and some lie between.", "The hybrid's gaps of these glasses can miss those of real films by about 2 eV either way. Silica's is 9.9 eV against a measured 8.9 (Afanas'ev and Stesmans, 2000)."], "against_photoemission": "This very pair wasn't compared. In the check's Ta₂O₅ on Si, the barrier for holes is 0.53 eV above one group's measured value. This design may miss by another amount.", "this_stack": {"electron_barrier_ev": 1.47, "hole_barrier_ev": 3.481, "r2scan_gap_at_one_k_point_ev": 1.28}, "mean_of_all_stacks": {"electron_barrier_ev": 1.637, "hole_barrier_ev": 3.313, "percent_with_a_gap": 100.0}, "partly_crystallised": false, "strongest_bragg_peak_of_the_cations": 0.261, "mean_atom_of_the_channel_faces": {"bonds_to_insulator_anions": 2.0, "bonds_to_insulator_cations": 0.0, "bonds_along_the_face": 0.0, "share_with_under_four_bonds": 0.0}, "largest_force_left_ev_angstrom": 0.078, "quench_ps": 14.1, "structure_from_learned_potential": {"lattice_angstrom": [[10.99, 0.0, 0.0], [0.0, 10.99, 0.0], [0.0, 0.0, 31.916]], "sites_fractional": [["Si", 0.0292, 0.0129, 0.4304], ["Si", 0.2226, 0.2344, 0.432], ["Si", 0.0131, 0.5286, 0.4328], ["Si", 0.2455, 0.7162, 0.4325], ["Si", 0.5193, 0.0244, 0.4245], ["Si", 0.7343, 0.2221, 0.4304], ["Si", 0.5351, 0.5235, 0.4324], ["Si", 0.7309, 0.7411, 0.4316], ["Ge", 0.1114, 0.3736, 0.3898], ["Si", 0.3721, 0.1365, 0.3883], ["Ge", 0.1362, 0.8671, 0.3904], ["Si", 0.3834, 0.617, 0.3877], ["Ge", 0.6311, 0.3734, 0.3901], ["Si", 0.8824, 0.1207, 0.3891], ["Ge", 0.6204, 0.8715, 0.3863], ["Si", 0.8772, 0.6374, 0.3896], ["Si", 0.9957, 0.2481, 0.3444], ["Ge", 0.254, 0.0013, 0.3451], ["Si", 0.003, 0.753, 0.3451], ["Ge", 0.2491, 0.4959, 0.3453], ["Si", 0.5008, 0.2545, 0.345], ["Ge", 0.7528, 0.9993, 0.3446], ["Si", 0.4962, 0.7469, 0.3436], ["Ge", 0.756, 0.5032, 0.3458], ["Si", 0.1236, 0.1264, 0.3013], ["Si", 0.3764, 0.3736, 0.3013], ["Si", 0.1236, 0.6264, 0.3013], ["Si", 0.3764, 0.8736, 0.3013], ["Si", 0.6236, 0.1264, 0.3013], ["Si", 0.8764, 0.3736, 0.3013], ["Si", 0.6236, 0.6264, 0.3013], ["Si", 0.8764, 0.8736, 0.3013], ["Si", 0.9986, 0.0014, 0.2592], ["Si", 0.2514, 0.2486, 0.2592], ["Si", 0.9986, 0.5014, 0.2592], ["Si", 0.2514, 0.7486, 0.2592], ["Si", 0.4986, 0.0014, 0.2592], ["Si", 0.7514, 0.2486, 0.2592], ["Si", 0.4986, 0.5014, 0.2592], ["Si", 0.7514, 0.7486, 0.2592], ["Ge", 0.1236, 0.3736, 0.2162], ["Si", 0.3764, 0.1264, 0.2162], ["Ge", 0.1236, 0.8736, 0.2162], ["Si", 0.3764, 0.6264, 0.2162], ["Ge", 0.6236, 0.3736, 0.2162], ["Si", 0.8764, 0.1264, 0.2162], ["Ge", 0.6236, 0.8736, 0.2162], ["Si", 0.8764, 0.6264, 0.2162], ["Si", 0.9986, 0.2486, 0.1722], ["Ge", 0.2514, 0.0014, 0.1722], ["Si", 0.9986, 0.7486, 0.1722], ["Ge", 0.2514, 0.5014, 0.1722], ["Si", 0.4986, 0.2486, 0.1722], ["Ge", 0.7514, 0.0014, 0.1722], ["Si", 0.4986, 0.7486, 0.1722], ["Ge", 0.7514, 0.5014, 0.1722], ["Si", 0.1236, 0.1264, 0.1291], ["Si", 0.3764, 0.3736, 0.1291], ["Si", 0.1236, 0.6264, 0.1291], ["Si", 0.3764, 0.8736, 0.1291], ["Si", 0.6236, 0.1264, 0.1291], ["Si", 0.8764, 0.3736, 0.1291], ["Si", 0.6236, 0.6264, 0.1291], ["Si", 0.8764, 0.8736, 0.1291], ["Si", 0.9967, 0.9982, 0.0861], ["Si", 0.2471, 0.2568, 0.0871], ["Si", 0.9977, 0.4999, 0.0839], ["Si", 0.2532, 0.7476, 0.0855], ["Si", 0.5004, 0.995, 0.0866], ["Si", 0.7552, 0.2479, 0.0871], ["Si", 0.496, 0.5018, 0.0858], ["Si", 0.7504, 0.7506, 0.0844], ["Ge", 0.1229, 0.373, 0.0382], ["Si", 0.3767, 0.1305, 0.0493], ["Ge", 0.1204, 0.8682, 0.043], ["Si", 0.3723, 0.6227, 0.0398], ["Ge", 0.6236, 0.3694, 0.0458], ["Si", 0.8731, 0.1219, 0.0423], ["Ge", 0.619, 0.8685, 0.0388], ["Si", 0.8742, 0.6271, 0.0398], ["Si", 0.0152, 0.2212, 0.9989], ["Ge", 0.2313, 0.0293, 0.0064], ["Si", 0.0192, 0.7281, 0.9972], ["Ge", 0.2336, 0.5168, 0.9888], ["Si", 0.511, 0.2308, 0.0048], ["Ge", 0.722, 0.0239, 0.9952], ["Si", 0.5129, 0.7218, 0.9952], ["Ge", 0.7253, 0.5104, 0.9972], ["Ta", 0.5023, 0.0154, 0.5271], ["O", 0.3285, 0.608, 0.5771], ["O", 0.9678, 0.7977, 0.9558], ["O", 0.918, 0.1183, 0.5384], ["Ta", 0.0387, 0.3351, 0.7316], ["O", 0.068, 0.9376, 0.5632], ["O", 0.5854, 0.8372, 0.7335], ["O", 0.7371, 0.9167, 0.8026], ["O", 0.4502, 0.7819, 0.9531], ["O", 0.4179, 0.6754, 0.6795], ["O", 0.6273, 0.1434, 0.8359], ["La", 0.2986, 0.5054, 0.5], ["O", 0.1572, 0.3597, 0.7799], ["O", 0.3146, 0.872, 0.7248], ["Ta", 0.9529, 0.6057, 0.7552], ["O", 0.3814, 0.5148, 0.8461], ["La", 0.3738, 0.8033, 0.6267], ["O", 0.1314, 0.1179, 0.4452], ["Ta", 0.949, 0.5084, 0.5416], ["O", 0.8461, 0.6435, 0.5459], ["O", 0.3093, 0.721, 0.4772], ["O", 0.717, 0.2241, 0.5894], ["O", 0.8729, 0.6297, 0.8077], ["La", 0.305, 0.1607, 0.65], ["O", 0.1024, 0.6163, 0.7806], ["La", 0.4749, 0.4335, 0.9184], ["O", 0.1274, 0.4771, 0.5457], ["O", 0.9077, 0.9758, 0.7396], ["O", 0.196, 0.2552, 0.7111], ["O", 0.4005, 0.7713, 0.8701], ["Ta", 0.5163, 0.3157, 0.5712], ["O", 0.6237, 0.3825, 0.7666], ["La", 0.6213, 0.6448, 0.6873], ["O", 0.4351, 0.2631, 0.8785], ["O", 0.4877, 0.2286, 0.6197], ["Ta", 0.6106, 0.2959, 0.7181], ["O", 0.473, 0.9771, 0.471], ["O", 0.9245, 0.0521, 0.6538], ["O", 0.4498, 0.9939, 0.6424], ["Ta", 0.2005, 0.5203, 0.6022], ["O", 0.7657, 0.7995, 0.476], ["O", 0.5118, 0.8673, 0.5541], ["O", 0.6409, 0.4275, 0.681], ["Ta", 0.4629, 0.1363, 0.8428], ["O", 0.0165, 0.4049, 0.8879], ["O", 0.945, 0.2729, 0.6836], ["Ta", 0.8732, 0.3539, 0.9109], ["O", 0.8294, 0.2194, 0.8792], ["O", 0.1182, 0.1258, 0.9825], ["O", 0.4382, 0.3142, 0.9729], ["Ta", 0.4764, 0.6518, 0.8399], ["O", 0.1147, 0.6286, 0.9793], ["La", 0.771, 0.9932, 0.8756], ["O", 0.5984, 0.7275, 0.6195], ["O", 0.8629, 0.3703, 0.5517], ["Ta", 0.4369, 0.8663, 0.762], ["O", 0.1271, 0.1361, 0.6037], ["Ta", 0.0549, 0.9831, 0.6211], ["O", 0.6291, 0.1182, 0.4364], ["La", 0.8095, 0.3764, 0.6349], ["O", 0.3974, 0.7141, 0.7857], ["O", 0.5623, 0.1984, 0.5283], ["O", 0.9615, 0.8116, 0.6244], ["O", 0.7608, 0.9851, 0.9442], ["Ta", 0.8575, 0.1188, 0.7086], ["O", 0.4944, 0.4831, 0.4787], ["Ta", 0.762, 0.8816, 0.7482], ["O", 0.2816, 0.5003, 0.9361], ["O", 0.004, 0.5344, 0.6048], ["O", 0.3528, 0.0659, 0.546], ["O", 0.7865, 0.4574, 0.8625], ["Ta", 0.021, 0.8054, 0.8984], ["O", 0.1902, 0.8524, 0.9076], ["La", 0.6128, 0.6588, 0.5567], ["O", 0.9727, 0.9399, 0.8696], ["O", 0.4338, 0.9958, 0.7984], ["O", 0.1943, 0.9394, 0.6477], ["O", 0.9502, 0.2007, 0.7569], ["O", 0.4298, 0.0082, 0.8838], ["O", 0.3691, 0.367, 0.5536], ["O", 0.0648, 0.6712, 0.8678], ["La", 0.6406, 0.0433, 0.6338], ["O", 0.3813, 0.2302, 0.7982], ["La", 0.8803, 0.8831, 0.5278], ["O", 0.1712, 0.6477, 0.6438], ["La", 0.1606, 0.5034, 0.8501], ["O", 0.2505, 0.2927, 0.4772], ["O", 0.0494, 0.4942, 0.7058], ["Ta", 0.7548, 0.6265, 0.8517], ["O", 0.7741, 0.2562, 0.4783], ["O", 0.2483, 0.389, 0.6308], ["O", 0.1362, 0.6108, 0.4409], ["O", 0.6023, 0.6111, 0.9784], ["La", 0.1467, 0.1204, 0.5305], ["La", 0.7834, 0.2912, 0.8073], ["O", 0.6069, 0.1375, 0.9828], ["O", 0.3593, 0.4692, 0.7432], ["Ta", 0.3124, 0.3148, 0.7536], ["Ta", 0.768, 0.1875, 0.5344], ["O", 0.7194, 0.209, 0.6727], ["O", 0.8322, 0.5934, 0.6584], ["O", 0.8261, 0.7483, 0.8834], ["O", 0.0225, 0.717, 0.708], ["O", 0.6981, 0.0222, 0.5351], ["O", 0.4453, 0.2431, 0.7131], ["O", 0.6373, 0.6285, 0.4409], ["O", 0.9898, 0.9577, 0.475], ["O", 0.6122, 0.4562, 0.5786], ["O", 0.7583, 0.4458, 0.9464], ["O", 0.317, 0.9898, 0.9614], ["Ta", 0.3556, 0.8862, 0.9171], ["Ta", 0.9853, 0.6668, 0.6527], ["O", 0.592, 0.603, 0.8824], ["O", 0.9651, 0.5016, 0.481], ["O", 0.7248, 0.9867, 0.6978], ["O", 0.6324, 0.6724, 0.8103], ["O", 0.9079, 0.4345, 0.7621], ["La", 0.2485, 0.6472, 0.7216], ["O", 0.8068, 0.7185, 0.7366], ["O", 0.9427, 0.2767, 0.9589], ["O", 0.7214, 0.1793, 0.7468]]}, "structure_after_r2scan": {"lattice_angstrom": [[10.99, 0.0, 0.0], [0.0, 10.99, 0.0], [0.0, 0.0, 31.916]], "sites_fractional": [["Si", 0.0299, 0.0154, 0.4308], ["Si", 0.225, 0.2372, 0.4307], ["Si", 0.012, 0.5271, 0.4314], ["Si", 0.2422, 0.7165, 0.4334], ["Si", 0.5184, 0.0245, 0.4236], ["Si", 0.7328, 0.2188, 0.431], ["Si", 0.5374, 0.53, 0.436], ["Si", 0.7338, 0.7431, 0.4304], ["Ge", 0.1117, 0.3742, 0.389], ["Si", 0.3733, 0.1381, 0.3877], ["Ge", 0.1334, 0.8669, 0.3912], ["Si", 0.3839, 0.6195, 0.3897], ["Ge", 0.6294, 0.3756, 0.3929], ["Si", 0.8813, 0.1207, 0.3897], ["Ge", 0.6197, 0.8717, 0.3858], ["Si", 0.8769, 0.6368, 0.3889], ["Si", 0.9952, 0.2472, 0.3441], ["Ge", 0.2535, 0.0012, 0.3452], ["Si", 0.003, 0.7528, 0.3447], ["Ge", 0.2513, 0.4983, 0.3454], ["Si", 0.5024, 0.2563, 0.3451], ["Ge", 0.753, 0.0001, 0.3442], ["Si", 0.4957, 0.7459, 0.3435], ["Ge", 0.7542, 0.5021, 0.3458], ["Si", 0.1236, 0.1264, 0.3013], ["Si", 0.3764, 0.3736, 0.3013], ["Si", 0.1236, 0.6264, 0.3013], ["Si", 0.3764, 0.8736, 0.3013], ["Si", 0.6236, 0.1264, 0.3013], ["Si", 0.8764, 0.3736, 0.3013], ["Si", 0.6236, 0.6264, 0.3013], ["Si", 0.8764, 0.8736, 0.3013], ["Si", 0.9986, 0.0014, 0.2592], ["Si", 0.2514, 0.2486, 0.2592], ["Si", 0.9986, 0.5014, 0.2592], ["Si", 0.2514, 0.7486, 0.2592], ["Si", 0.4986, 0.0014, 0.2592], ["Si", 0.7514, 0.2486, 0.2592], ["Si", 0.4986, 0.5014, 0.2592], ["Si", 0.7514, 0.7486, 0.2592], ["Ge", 0.1236, 0.3736, 0.2162], ["Si", 0.3764, 0.1264, 0.2162], ["Ge", 0.1236, 0.8736, 0.2162], ["Si", 0.3764, 0.6264, 0.2162], ["Ge", 0.6236, 0.3736, 0.2162], ["Si", 0.8764, 0.1264, 0.2162], ["Ge", 0.6236, 0.8736, 0.2162], ["Si", 0.8764, 0.6264, 0.2162], ["Si", 0.9986, 0.2486, 0.1722], ["Ge", 0.2514, 0.0014, 0.1722], ["Si", 0.9986, 0.7486, 0.1722], ["Ge", 0.2514, 0.5014, 0.1722], ["Si", 0.4986, 0.2486, 0.1722], ["Ge", 0.7514, 0.0014, 0.1722], ["Si", 0.4986, 0.7486, 0.1722], ["Ge", 0.7514, 0.5014, 0.1722], ["Si", 0.1236, 0.1264, 0.1291], ["Si", 0.3764, 0.3736, 0.1291], ["Si", 0.1236, 0.6264, 0.1291], ["Si", 0.3764, 0.8736, 0.1291], ["Si", 0.6236, 0.1264, 0.1291], ["Si", 0.8764, 0.3736, 0.1291], ["Si", 0.6236, 0.6264, 0.1291], ["Si", 0.8764, 0.8736, 0.1291], ["Si", 0.9958, 0.0, 0.0865], ["Si", 0.2462, 0.2572, 0.0879], ["Si", 0.9966, 0.5004, 0.0845], ["Si", 0.2514, 0.7503, 0.0865], ["Si", 0.4997, 0.9954, 0.087], ["Si", 0.7543, 0.2492, 0.0872], ["Si", 0.4974, 0.5018, 0.0866], ["Si", 0.7485, 0.7517, 0.0852], ["Ge", 0.1211, 0.3731, 0.0395], ["Si", 0.3769, 0.1325, 0.0504], ["Ge", 0.12, 0.8719, 0.0434], ["Si", 0.3738, 0.626, 0.0427], ["Ge", 0.624, 0.3714, 0.0455], ["Si", 0.8728, 0.1239, 0.0426], ["Ge", 0.6186, 0.8693, 0.0392], ["Si", 0.872, 0.6291, 0.0411], ["Si", 0.0136, 0.2238, 0.9995], ["Ge", 0.2314, 0.0331, 0.0083], ["Si", 0.0178, 0.7295, 0.9997], ["Ge", 0.2348, 0.5205, 0.9956], ["Si", 0.512, 0.2299, 0.0058], ["Ge", 0.7249, 0.0223, 0.9967], ["Si", 0.51, 0.7235, 0.9968], ["Ge", 0.7258, 0.5144, 0.998], ["Ta", 0.4987, 0.0131, 0.5246], ["O", 0.3181, 0.6091, 0.5759], ["O", 0.9676, 0.7935, 0.9569], ["O", 0.9137, 0.1125, 0.5434], ["Ta", 0.0272, 0.3368, 0.7301], ["O", 0.0724, 0.932, 0.5626], ["O", 0.5745, 0.8401, 0.7332], ["O", 0.733, 0.9237, 0.8018], ["O", 0.445, 0.7859, 0.9557], ["O", 0.4056, 0.6879, 0.6772], ["O", 0.6185, 0.1473, 0.8372], ["La", 0.2921, 0.5042, 0.499], ["O", 0.144, 0.3605, 0.7789], ["O", 0.2983, 0.874, 0.7279], ["Ta", 0.9419, 0.6087, 0.7525], ["O", 0.3655, 0.5265, 0.8493], ["La", 0.3654, 0.8053, 0.6203], ["O", 0.1341, 0.1206, 0.4433], ["Ta", 0.9413, 0.5061, 0.5393], ["O", 0.8369, 0.6403, 0.5441], ["O", 0.3003, 0.7216, 0.4794], ["O", 0.7072, 0.2272, 0.5887], ["O", 0.8668, 0.6312, 0.8066], ["La", 0.2947, 0.1637, 0.6485], ["O", 0.0921, 0.6252, 0.7775], ["La", 0.4647, 0.4393, 0.9197], ["O", 0.1195, 0.4791, 0.5446], ["O", 0.8962, 0.979, 0.7371], ["O", 0.1851, 0.2578, 0.7102], ["O", 0.4117, 0.7813, 0.8723], ["Ta", 0.5126, 0.3148, 0.5702], ["O", 0.6136, 0.3832, 0.7667], ["La", 0.6092, 0.6518, 0.6834], ["O", 0.4284, 0.2702, 0.8777], ["O", 0.4799, 0.232, 0.6193], ["Ta", 0.6009, 0.3001, 0.7172], ["O", 0.4667, 0.9719, 0.469], ["O", 0.9149, 0.0553, 0.652], ["O", 0.4395, 0.9947, 0.6402], ["Ta", 0.1903, 0.5211, 0.601], ["O", 0.7782, 0.808, 0.4729], ["O", 0.5055, 0.8647, 0.5516], ["O", 0.633, 0.4353, 0.6816], ["Ta", 0.4527, 0.1419, 0.8428], ["O", 0.0171, 0.4117, 0.888], ["O", 0.9328, 0.2774, 0.6821], ["Ta", 0.8745, 0.358, 0.9104], ["O", 0.8286, 0.2227, 0.8787], ["O", 0.1171, 0.1274, 0.9845], ["O", 0.4415, 0.3084, 0.9721], ["Ta", 0.4706, 0.6567, 0.8407], ["O", 0.1147, 0.6287, 0.985], ["La", 0.7675, 0.9994, 0.8764], ["O", 0.583, 0.7221, 0.6154], ["O", 0.8581, 0.3671, 0.5513], ["Ta", 0.4266, 0.8701, 0.7626], ["O", 0.1221, 0.1386, 0.6013], ["Ta", 0.048, 0.9891, 0.6189], ["O", 0.6284, 0.1144, 0.4393], ["La", 0.7973, 0.3838, 0.6329], ["O", 0.3908, 0.7181, 0.7871], ["O", 0.5579, 0.1948, 0.5278], ["O", 0.9481, 0.8172, 0.6211], ["O", 0.7593, 0.9851, 0.9449], ["Ta", 0.8465, 0.122, 0.7064], ["O", 0.4975, 0.4965, 0.4838], ["Ta", 0.7503, 0.8854, 0.7472], ["O", 0.2856, 0.5046, 0.9441], ["O", 0.9942, 0.5363, 0.6034], ["O", 0.3488, 0.0614, 0.544], ["O", 0.7854, 0.4587, 0.8619], ["Ta", 0.0152, 0.8062, 0.8991], ["O", 0.1871, 0.8512, 0.91], ["La", 0.6003, 0.6519, 0.551], ["O", 0.9692, 0.9452, 0.8726], ["O", 0.4261, 0.9995, 0.7989], ["O", 0.1822, 0.9448, 0.648], ["O", 0.9385, 0.2031, 0.7552], ["O", 0.415, 0.0177, 0.8845], ["O", 0.3655, 0.3681, 0.5535], ["O", 0.0635, 0.6771, 0.867], ["La", 0.6297, 0.0479, 0.6318], ["O", 0.3679, 0.2361, 0.7982], ["La", 0.8818, 0.8796, 0.5278], ["O", 0.1596, 0.6516, 0.6417], ["La", 0.1489, 0.5079, 0.8429], ["O", 0.2515, 0.2932, 0.4765], ["O", 0.0339, 0.4984, 0.7052], ["Ta", 0.7515, 0.6281, 0.8513], ["O", 0.7759, 0.2501, 0.4792], ["O", 0.2375, 0.3907, 0.6303], ["O", 0.1343, 0.6087, 0.4422], ["O", 0.5996, 0.6126, 0.9799], ["La", 0.1427, 0.1097, 0.5263], ["La", 0.7728, 0.2912, 0.8066], ["O", 0.6088, 0.1345, 0.986], ["O", 0.3418, 0.4766, 0.744], ["Ta", 0.302, 0.3191, 0.7525], ["Ta", 0.7656, 0.1832, 0.5351], ["O", 0.7078, 0.2152, 0.6715], ["O", 0.8203, 0.6, 0.656], ["O", 0.824, 0.7481, 0.8839], ["O", 0.0098, 0.7208, 0.7049], ["O", 0.694, 0.0183, 0.5378], ["O", 0.4346, 0.2493, 0.7126], ["O", 0.6399, 0.6351, 0.4456], ["O", 0.0014, 0.9702, 0.4783], ["O", 0.6079, 0.4557, 0.5795], ["O", 0.7648, 0.4519, 0.9474], ["O", 0.3163, 0.9949, 0.9631], ["Ta", 0.3502, 0.891, 0.9187], ["Ta", 0.9736, 0.6724, 0.6492], ["O", 0.5887, 0.5976, 0.8816], ["O", 0.9594, 0.4965, 0.4792], ["O", 0.7116, 0.9909, 0.6962], ["O", 0.6276, 0.68, 0.8115], ["O", 0.9008, 0.4367, 0.7626], ["La", 0.2359, 0.6584, 0.7189], ["O", 0.7966, 0.7219, 0.7359], ["O", 0.9443, 0.2786, 0.9586], ["O", 0.7102, 0.1816, 0.7454]]}, "definitions": "The barrier for holes is the channel's valence edge less the insulator's, and that for electrons is the insulator's conduction edge less the channel's. By our own rule, the glass's valence edge passes over one filled level for every 20 anions, which in oxides usually puts it 0.2 to 0.7 eV under the highest, and with nitrogen can put it further. Its conduction edge passes over up to as many empty levels that are spread over fewer than ten atoms.", "run_times": ["r²SCAN and HSE06 on the channel's crystal in our DFT code (8 atoms): 120 s on 16 vCPUs (Intel Xeon).", "melt, quench and vibrations of the glass with PET-MAD, 6 runs (93 atoms): 1,301 to 1,402 s each on 4 vCPUs (AMD EPYC).", "r²SCAN relaxation of the glass in our DFT code, 6 runs (93 atoms): 274 to 782 s each on 16 vCPUs (AMD EPYC, Intel Xeon).", "levels of the glass in our DFT code, once with HSE06 and twice with dielectric-dependent PBE0, 6 runs (93 atoms): 253 to 1,895 s each on 16 vCPUs (AMD EPYC, Intel Xeon).", "melt and quench of the insulator on the channel with PET-MAD, 10 runs (209 atoms): 513 to 1,065 s each on 16 vCPUs (AMD EPYC, Intel Xeon).", "r²SCAN relaxation of the stack in our DFT code, 10 runs (209 atoms): 185 to 395 s each on 16 vCPUs (AMD EPYC, Intel Xeon)."]}